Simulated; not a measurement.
{"formula": "CsHg(NO3)Cl2", "space_group": "P6_3/mmc", "property": "large polarons", "method": {"name": "r²SCAN, by Fröhlich's model and Feynman's solution of it, from the band masses, the Born charges and the vibrations at Γ", "program": "dft", "known_error": "In our tests on six simple semiconductors and halides, the electrons' coupling lay within 20% of the value that follows from measurements in five (listed by Devreese, arXiv:cond-mat/0004497) and was half of it in CuCl (whose measured phonon we took from memory), and holes, edges of d or f bands and compounds of Pb, Bi or Po weren't tested."}, "notes": ["Spin–orbit coupling is left out. Where an edge is made of the levels of Hg, other than s levels, it can change that carrier's mass severalfold, and the other values change with the mass.", "Masses are in electron masses, at the polar phonons' energy from each band edge, and α is the Fröhlich coupling. The model leaves out short-range forces, which can trap a carrier whatever its α.", "The remaining notes are on the crystal's structure and ground state.", "The gap in r²SCAN is typically 20 to 30% too narrow, by our tests."], "caution": "Some of these results are doubtful; see the notes after them.", "values": {"electron_frohlich_coupling": null, "electron_polaron_binding_meV": null, "electron_polaron_mass_m_e": null, "hole_frohlich_coupling": null, "hole_polaron_binding_meV": null, "hole_polaron_mass_m_e": null, "mean_longitudinal_polar_phonon_meV": null}, "structure": {"cell": {"a": 5.934, "c": 11.501}, "sites": [["Cs", "2a", 0, 0, 0], ["Hg", "2c", "1/3", "2/3", 0.25], ["N", "2d", "1/3", "2/3", 0.75], ["Cl", "4f", "1/3", "2/3", 0.0494], ["O", "6h", 0.7889, 0.5778, 0.25]], "relaxed_in": "r²SCAN", "starting_structure": "a calculated one from the Open Quantum Materials Database"}, "ground_state": {"method": "r²SCAN", "program": "dft", "energy_above_hull_meV_per_atom": 0, "magnetic_order": "none"}, "notes_on_the_results": {"notes": ["A polar vibration is so soft that the coupling depends on small errors in the forces. The lowest polar one lies at 13 cm⁻¹, and its kinetic energy is 70% Cs and 12% Hg. Adding (2.5 meV)² to the square of each vibration's energy changes the coupling by more than our limit of 8%.", "ε∞ is 2.74 and ε₀ is too large to be sure of, and 1/ε∞ − 1/ε₀, as a mean over directions, is 0.308. The longitudinal polar modes that screen most lie between 3 and 18 meV. One mean stands for them only roughly. Of all this, only ε∞ counts as a value.", "Electrons, at Γ: the conductivity mass is 1.1, and α uses ⟨√m⟩² = 1.1. Summed over the polar modes, α is 11.93, and with a mean phonon of 12 meV the length √(ħ/2mω) is 17.2 Å. The polaron is bound by 213 meV, and its mass is 330. The polaron's binding and mass are unsure, since so strongly coupled a carrier may well trap itself and hop, which a large polaron's model doesn't describe. None of these numbers for the electrons counts as a value, since they rest on that soft vibration.", "Holes, at Γ: the conductivity mass is 23, and α uses ⟨√m⟩² = 29, over 2 bands. Summed over the polar modes, α is 65.51, and with a mean phonon of 11 meV the length √(ħ/2mω) is 3.5 Å. The polaron is bound by 4900 meV, and its mass is 31000000. With the band's anisotropy, the coupling is taken to add to the polaron's mass as α = 90.89 would in a round band. The bands' mixing, which is left out, would make the polaron heavier. By direction and band, the masses run from about 12 to 290 or more, so one mass stands for them only roughly. The polaron's binding and mass are unsure, since so strongly coupled a carrier may well trap itself and hop, which a large polaron's model doesn't describe. None of these numbers for the holes counts as a value, since they rest on that soft vibration.", "The lowest vibration at Γ, at 13 cm⁻¹, is too near zero to tell whether the crystal would distort."]}, "run_times": {"this_property": ["r²SCAN DFPT Γ-point phonons, permittivity and Born charges with their ground state (16 atoms, 32 k-points, further k-points of its own for the field's response): 32 s on 16 vCPUs (AMD EPYC).", "r²SCAN single point with band energies (16 atoms, 32 k-points, bands at 42 k-points): 6 s on 16 vCPUs (AMD EPYC).", "Together these used 10 vCPU-minutes."]}}